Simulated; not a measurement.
{"formula": "BaCuAgSb2", "space_group": "P4/nmm", "property": "optical response and colour of a metal", "method": {"name": "r²SCAN+rVV10", "program": "dft", "known_error": "In our tests on 21 metals, its reflectance near 633 nm missed the measured one by 4 percentage points in the median, but by 19 to 28 in copper, TiN and AuAl₂, and in an earlier test by 38 in VN."}, "notes": ["The spectrum is that of independent particles, without local fields or spin–orbit coupling. The free electrons' damping isn't calculated, but taken as 0.1 eV. The transitions between bands are smeared by 0.1 eV, and their lifetimes, which would smooth peaks and dips, are left out.", "A reflectance is a flat surface's at normal incidence, and the colour is that of its mirror reflection in daylight. They and ε are means over polarisations. The film is free-standing and has that mean ε, and the sunlight is AM1.5G. The sphere is far smaller than the wavelength, and a value for a range is a mean over photon energy. The dip is the lowest clear local minimum from 390 to 750 nm, and its place is only rough.", "The lowest plasmon is taken as the first energy at which ε₁ rises through zero with an ε₂ under 2, or under 5 if that zero is sharp. The strongest peak of energy loss can lie far higher. Over 8 eV ε₁ often grazes zero, so the plasmon can be many eV wide, and another zero could have counted. Its energy hasn't been tested against measurement."], "structure": {"origin_choice": 2, "cell": {"a": 4.756, "c": 10.965}, "sites": [["Ba", "2c", 0.25, 0.25, 0.2494], ["Cu", "2c", 0.25, 0.25, 0.6181], ["Ag", "2a", 0.75, 0.25, 0], ["Sb", "2b", 0.75, 0.25, 0.5], ["Sb", "2c", 0.25, 0.25, 0.8561]], "relaxed_in": "r²SCAN+rVV10", "starting_structure": "a calculated one from the Open Quantum Materials Database"}, "values": {"unscreened_plasma_energy_of_free_electrons_eV": 4.2, "least_unscreened_plasma_energy_over_polarisations_eV": 2.47, "polarisation_of_plasmon_and_onset": "across c", "lowest_plasmon_eV": 11.98, "interband_onset_eV": null, "reflectance_percent": {"450 nm": 44, "550 nm": 37, "633 nm": 35, "650 nm": 34}, "permittivity_at_633_nm": {"ε1": 9.4, "ε2": 8.7}, "dip_in_reflectance": {"wavelength_nm": 670, "reflectance_percent": 33}, "interband_ε2": {"0.5 eV": 41, "0.75 eV": 20, "1 eV": 13, "1.25 eV": 6.3, "1.5 eV": 5.6, "2 eV": 9.7, "3 eV": 16, "5 eV": 6.9}, "colour_CIELAB": {"L*": 68, "a*": 1, "b*": -7, "C*": 7}, "sunlight_absorbed_by_an_opaque_piece_percent": 51, "daylight_through_a_10_nm_film_percent": 36, "width_of_hyperbolic_range_eV": 0.12, "absorption_of_a_small_sphere_in_water_um2_per_um3": {"400 to 700 nm": 13, "700 to 1350 nm": 11}, "mean_interband_ε2_from_800_to_2500_nm": 15}, "ground_state": {"method": "r²SCAN+rVV10", "program": "dft", "energy_above_hull_meV_per_atom": 0, "magnetic_order": "none"}, "notes_on_the_results": {"notes": ["The free electrons' plasma energy is 4.20 eV (4.8 across c and 2.5 along c). The plasmon is given for light polarised across c, where the crystal conducts best. That polarisation's ε₁ first rises through zero at 1.71 eV, but with an ε₂ of 7.2 that is too damped to count as a plasmon. The lowest zero that is sharp, or has little loss, is the plasmon at 11.98 eV.", "Up to 8 eV, the mean ε₂ of the transitions between bands has a local peak of 17 at 2.9 eV. For light polarised across c, the ε₂ of the transitions between bands is already over 1 at 0.3 eV, the lowest energy that is looked at, so no onset is given. A clear window, in which it stays under 1 just above the plasmon, is looked for only where the plasmon lies under 5 eV.", "At 633 nm, by axis, ε is 4.0 + 7.5i across c and 20 + 11i along c. Depending on the polarisation, it reflects 31% across c and 44% along c, a contrast of 13 points.", "Between 0.5 and 5 eV, a small sphere of it in water absorbs with its most prominent peak at 1.54 eV, where its cross-section for each volume is 16 μm² per μm³ and ε is −2.7 + 7.4i for the polarisation that absorbs most. By 5 eV that cross-section has risen further, to 74. The sphere's plasmon needs ε₁ near −3.5 and a small ε₂.", "From 1.23 eV to 1.35 eV the crystal is hyperbolic: ε₁ is negative for one polarisation and positive for another, and in both larger in size than ε₂. The loss matters least at 1.27 eV, where ε is −11 + 8.6i across c and 4.7 + 3.7i along c. Its lower end is set by the positive ε₁, and just beyond it ε is 3.6 + 3.8i along c. Its upper end is set by the negative ε₁, and just beyond it ε is −7.6 + 7.8i across c.", "r²SCAN+rVV10 puts the filled d bands of Cu and Ag too high, so any transitions from them begin too low, in a true metal by some tenths of an eV."]}, "run_times": {"this_property": ["r²SCAN+rVV10 single point with independent-particle optics (10 atoms, 256 k-points, 128-point k-mesh for the optics, 159 bands, k·p interpolation between the k-points): 2.2 min on 4 vCPUs (AMD EPYC)."]}}